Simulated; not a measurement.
{"formula": "Sr5Ag2Zn", "space_group": "I4/mcm", "property": "surface energy and work function", "of": {"face": "(0 0 1)", "termination": "half a plane of Zn, with 2 Sr at 1.69 Å beneath it as cut"}, "method": {"name": "r²SCAN on a slab", "program": "dft", "known_error": "In our r²SCAN tests on four faces of Fe and Ni, work functions were 0.25 to 1.0 eV too low, and Fe's mean surface energy matched measurement; other magnets' are untested."}, "notes": ["The slab was started in the crystal's magnetic order, and no other was tried at the face.", "The surface stress is rough: in our test on one face of a metal, it went from 0.8 to 1.9 N/m with the mesh and the thickness.", "The cut leaves half of one plane on each side, and a face that ends in a whole plane can have very different values.", "The cut breaks 13.8 Sr–Zn (3.58 to 3.98 Å) and 5.5 Sr–Sr (3.89 Å) bonds per nm², for the two new faces together.", "The slab is bare and stoichiometric. A learned potential (PET-OMat) chose its cut and starting positions, from which r²SCAN relaxed it. A reconstruction may have been missed, and no other thickness was tried."], "caution": "The crystal's structure or ground state is in some doubt; see the notes after the results.", "structure": {"cell": {"a": 8.498, "c": 15.936}, "sites": [["Sr", "4c", 0, 0, 0], ["Sr", "16l", 0.1706, 0.6706, 0.1437], ["Ag", "8h", 0.3807, 0.8807, 0], ["Zn", "4a", 0, 0, 0.25]], "relaxed_in": "r²SCAN", "starting_structure": "a calculated one from the Alexandria database", "slab": {"atoms": 32, "thickness_A": 15.9, "surface_cell": {"a": 8.5, "b": 8.5, "gamma": 90.0}}}, "values": {"surface_energy_J_per_m2": 0.46, "work_function_eV": 2.91, "tensile_surface_stress_averaged_over_directions_N_per_m": -0.2, "outer_atoms_move_out_from_slab_middle_A": {"Zn": -0.79}}, "ground_state": {"method": "r²SCAN", "program": "dft", "energy_above_hull_meV_per_atom": 3, "magnetic_order": "ferrimagnetic", "kind_of_order_is_decided_in_this_method": false}, "notes_on_the_results": {"notes": ["Another cut of this face gives 0.47 J/m², as the mean of its two sides.", "The remaining notes are on the crystal's structure and ground state.", "The magnetic order is undecided, since a rougher run with opposed spins, which are slight within the atomic spheres, ended near or below parallel spins and wasn't followed up. DFT often gives a metal weak moments that the real one lacks, so this one's may not be real."]}, "run_times": {"this_property": ["The learned potential PET-OMat, first guess at the structure, which DFT may not use (16 atoms): 6 s on 4 vCPUs (Intel Xeon).", "The learned potential PET-OMat, screening and relaxations of candidate slabs, 3 runs (at most 96 atoms): from 61 s (1 face) to 5.1 min (13 faces) on 16 vCPUs, summing to 7.2 min.", "r²SCAN relaxation in a fixed cell, 7 runs (spin-polarised, cell with vacuum): from 1.7 min (32 atoms, 25 k-points, 6 steps) to 24 min (64 atoms, 12 k-points, 9 steps) on 16 vCPUs, summing to 54 min.", "r²SCAN single point, 9 runs (spin-polarised): from 2.1 min (16 atoms, 396 k-points) to 26 min (64 atoms, 24 k-points, cell with vacuum) on 16 vCPUs, summing to 72 min.", "Together these used 35 vCPU-hours.", "These runs were for 6 cuts of its faces together."]}}